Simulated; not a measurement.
{"fragment": "Rh(C2H4)2(acac)", "formula": "RhC9H15O2", "covered_by": "H*, 20 in the cell, or 11.2 a nm²", "abbreviations": {"acac": "acetylacetonate, C5H7O2"}, "face": "Rh(211)", "about": "Part of a network of reactions for the thermal atomic layer deposition of Rh on itself. The slab was cut from the crystal at rev-vdW-DF2's lattice (a = 3.811 Å), and is 8.4 Å thick, with its lowest 50% of atoms held. It has (111) terraces three atoms wide, between (100) steps. In rev-vdW-DF2's tests of this slab with Cl, CO and an adatom, a finer k-mesh than the energies' moved an energy of adsorption by up to 0.02 eV (1.3%), a wider cell (where the site was the same) by 0.006 eV (0.4%), and more held layers by 0.03 eV (1.7%), where the percentages are of those energies' mean size. The clean slab has no moment in rev-vdW-DF2, but r²SCAN+rVV10 has a magnetic state that is 2 meV an atom lower, which isn't used.", "method": "Plane-wave PAW DFT in our DFT code. rev-vdW-DF2 made the structures and vibrations, from starts that learned potentials proposed, and r²SCAN+rVV10, optB88-vdW and RPBE are single points on those structures. optB88-vdW is close kin to rev-vdW-DF2, so their agreement shows little. RPBE has no dispersion, so it binds large fragments too weakly, to the slab and to each other. A star marks what is adsorbed. Energies are electronic, with no zero-point energy unless they say so. PET-MAD ran with D3 dispersion. The slab is Rh120, with its lowest 60 atoms held, in a cell of 1.78 nm² by 30 Å, with a dipole correction. Its k-mesh is 2×2 shifted for structures and 2×2 shifted for energies, which are extrapolated from a Gaussian smearing of 0.2 eV. Each energy had a search for lower electronic states. rev-vdW-DF2's also tested for a magnet, and the other methods have spin only where it found one. In a bond or a structure the slab's atoms are marked (s) and the layer's (l), and z is from the slab's highest atom under the layer alone. Atoms count as bonded within 1.22 times the sum of their covalent radii plus 0.1 Å, and hollows of different stacking aren't told apart. Wavenumbers are with the slab held still, so by the reduced mass the stretch of a bond to one of its atoms is too low, by up to about half where that atom is much the lighter. The layer is held still too, so the stretch of a heavy atom's bond to one of its light atoms can be several times too low. The layer's copies are spectators, and whatever the equation names is added to them. Every structure has that same count, which stay whole on the slab but are arranged anew, and its energy is taken against the layer alone, as its own search arranged it, which needn't be the lowest way. What is added can squeeze the spectators into the rest of a small cell, which can cost more than on a wide face at this coverage. Only a metal atom that is added, bare or in a complex, may bond to spectators, and not if one of its ligands is their like. Any other bond to one counts as another species, and so as another step. Whether such a layer would form, or last at a process's temperature, isn't tested here.", "the_layer_alone_in_rev-vdW-DF2": {"copies_by_their_bonds": {"H to 2 Rh": 10, "H to 3 Rh": 10}}, "known_errors": ["Against 9 binding energies of H, O and small molecules on Ru, Rh and Ir, derived from measurements, the mean absolute error was 0.33 eV (29% of the mean size) in rev-vdW-DF2, 0.49 (43%) in r²SCAN+rVV10, 0.33 (29%) in optB88-vdW and 0.29 (25%) in RPBE. In rev-vdW-DF2, all of them were too strong. RPBE's error is mostly that of NH₃ and two alkanes, which it binds too weakly or not at all. In rev-vdW-DF2, 7 differences between them of over 0.2 eV (0.61 on average) were 25% off, and 100% had the right sign. So rev-vdW-DF2 missed our pass mark (0.2 eV and 25%, with differences under 50% off and 85% right in sign). Trends between faces are barely tested. No measured case had a halogen, a precursor or a large ligand, or was on Mo or a compound.", "In all 26 whole reactions that were checked against tabulated enthalpies (of metal halides, carbonyls and RuO₄), all four methods put the way from the gaseous precursor to the film too far uphill, by a mean 1.6 to 1.9 eV a molecule (47% to 57% of the mean size). Their spread doesn't show this error, and how it's shared among the steps is unknown.", "That check is of clean faces. Among spectators only two values were checked, water's binding among O on Ru and CO's barrier to burning among O on Rh (with 0.44 of a layer, against the measured 0.5), and the mean absolute error was 0.18 eV (20% of the mean size) in rev-vdW-DF2, 0.33 (37%) in r²SCAN+rVV10, 0.18 (21%) in optB88-vdW and 0.27 (30%) in RPBE. These are too few for a pass.", "A lower arrangement may exist. A fragment that is no step's reactant has seldom had such a start.", "Of 161 random states and tops on covered faces, a search twice as long from another seed found one lower by over 0.1 eV for 29 (18%), by 1.12 eV at most, and only a higher one for 25. It found one for 1 of the 2 that had none.", "In 14 random cases with no spin in the narrower cells, VASP's r²SCAN+rVV10 gave the saddles' heights over their two ends within 0.008 eV of this program's on average (1.0% of their mean size), and 0.04 eV at worst."], "search": "The learned potential PET-MAD relaxed 56 starts, and then 32 changes to the lowest. The starts brought the free molecule down onto the layer or into a hole in it, or took its poses from the clean face, so a lower form may lie behind a barrier. Another learned potential relaxed the lowest again. DFT relaxed 5 of the proposed structures.", "reaction": "Rh(C2H4)2(acac)(g) → Rh(C2H4)2(acac)*", "its_energy_eV": {"covered": {"rev-vdW-DF2": -1.99, "r²SCAN+rVV10": -2.69, "optB88-vdW": -1.97, "RPBE": 0.7, "range": "3.39 eV, 184% of their mean size (0.72 eV without RPBE)", "signs": "differ, but only by RPBE's"}, "clean": {"rev-vdW-DF2": -2.76, "r²SCAN+rVV10": -3.37, "optB88-vdW": -2.76, "RPBE": -0.04}}, "rise_from_the_clean_face_eV": {"rev-vdW-DF2": 0.77, "r²SCAN+rVV10": 0.69, "optB88-vdW": 0.79, "RPBE": 0.74, "range": "0.10 eV, 13% of their mean size (0.10 eV without RPBE)", "signs": "agree"}, "entrance": "PET-MAD pressed the molecule through the layer onto the slab and lifted it off in several ways, and DFT relaxed only the highest point of the lowest one or two, with the height of its centre held and springs that keep its bonds from stretching far, which can raise it. A point whose layer then moved by over 0.8 Å is passed over, so the easiest way in may be lower. It lay 2.9 Å from the slab, and at -0.83 eV against the free molecule in rev-vdW-DF2. So no clear barrier over the gas was seen, but the potential may hide one further in.", "in_rev-vdW-DF2": {"bonded": "Rh to 1 Rh; C to 1 Rh (×3); O to 1 Rh", "bonded_on_the_clean_face": "Rh to 2 Rh; C to 1 Rh (×3); H to 1 Rh; O to 1 Rh (×2)", "bonds_to_the_slab_Å": {"Rh1–Rh(s)": [2.8], "C2–Rh(s)": [2.48], "C18–Rh(s)": [2.23], "O19–Rh(s)": [2.09], "C20–Rh(s)": [2.19]}, "own_bonds_Å": {"Rh1–C2": 2.16, "Rh1–C5": 2.1, "C2–C5": 1.42, "Rh1–C8": 2.13, "Rh1–C11": 2.16, "C8–C11": 1.4, "C14–C18": 1.5, "Rh1–O19": 2.1, "C18–O19": 1.36, "C18–C20": 1.44, "C20–C22": 1.44, "C22–C23": 1.5, "Rh1–O27": 2.07, "C22–O27": 1.27}, "bader_charge_e": -0.02, "bader_charges_e": {"Rh1": 0.68, "C2": -0.17, "C5": -0.06, "C8": -0.07, "C11": -0.1, "C14": 0.03, "C18": 0.51, "O19": -1.01, "C20": -0.11, "C22": 0.8, "C23": 0.0, "O27": -1.09}, "work_function_eV": {"the_layer_alone": 5.7, "with_it": 4.52}, "wavenumbers_cm-1": "28 47 65 80 94 99 115 124 147 158 168 184 190 214 220 252 256 271 296 353 370 384 399 408 450 478 494 561 589 651 701 720 794 802 809 844 888 898 904 940 958 973 979 993 994 998 1003 1122 1177 1188 1201 1208 1218 1259 1340 1352 1356 1388 1409 1412 1413 1422 1436 1451 1474 1483 2673 2920 2931 2996 2998 3005 3022 3024 3034 3038 3042 3047 3086 3107 3112", "to_the_nearest_spectators_Å": ["H17–H(l) 2.28", "H13–H(l) 2.29", "H25–H(l) 2.42"], "structure_Å": "Rh1 0.00 0.00 2.33; C2 1.47 -1.57 2.48; H3 1.03 -2.56 2.63; H4 2.39 -1.57 1.84; C5 1.53 -0.68 3.59; H6 1.17 -0.99 4.57; H7 2.30 0.10 3.60; C8 -1.31 -1.11 3.58; H9 -0.78 -1.80 4.23; H10 -1.94 -0.37 4.09; C11 -1.58 -1.46 2.25; H12 -1.26 -2.43 1.86; H13 -2.42 -1.00 1.71; C14 2.37 3.62 2.50; H15 2.24 4.71 2.40; H16 2.54 3.38 3.56; H17 3.26 3.32 1.94; C18 1.16 2.87 2.02; O19 1.38 1.53 1.92; C20 -0.15 3.43 2.18; H21 -0.20 4.47 2.52; C22 -1.39 2.70 2.34; C23 -2.65 3.47 2.60; H24 -3.50 2.98 2.10; H25 -2.58 4.51 2.27; H26 -2.85 3.45 3.68; O27 -1.49 1.43 2.39; Rh(s) 0.98 1.05 -0.07; Rh(s) 1.51 -1.56 0.01; Rh(s) 0.40 3.66 0.07; H(l) 3.31 2.88 -0.30; H(l) -4.53 -1.45 0.95; H(l) -1.87 5.94 0.45"}, "run_times": ["a search for a fragment's layers with the learned potential PET-MAD (162 atoms): 3,652 s on 16 vCPUs (AMD EPYC).", "anneals by molecular dynamics, and relaxations with a learned potential, and not DFT (140 atoms): 106 s on one shared H100.", "relaxations with a learned potential, and not DFT, 2 runs (140 to 167 atoms): 1 s each on one shared H100.", "rev-vdW-DF2 relaxation of a slab in our DFT code, 9 runs (140 to 167 atoms): 114 to 2,617 s each on 16 vCPUs (AMD EPYC, Intel Xeon).", "rev-vdW-DF2 single point on a slab in our DFT code, with a search for lower electronic states, 7 runs (140 to 167 atoms): 90 to 725 s each on 16 vCPUs (AMD EPYC).", "a search for a fragment's poses with the learned potential PET-MAD (147 atoms): 2,095 s on 16 vCPUs (AMD EPYC).", "a search for a fragment's poses among spectators with the learned potential PET-MAD (167 atoms): 1,694 s on 16 vCPUs (Intel Xeon).", "r²SCAN+rVV10 single point on a slab in our DFT code, with a search for lower electronic states, 3 runs (140 to 167 atoms): 354 to 822 s each on 16 vCPUs (AMD EPYC, Intel Xeon).", "optB88-vdW single point on a slab in our DFT code, with a search for lower electronic states, 3 runs (140 to 167 atoms): 103 to 460 s each on 16 vCPUs (AMD EPYC, Intel Xeon).", "RPBE single point on a slab in our DFT code, with a search for lower electronic states, 3 runs (140 to 167 atoms): 211 to 602 s each on 16 vCPUs (Intel Xeon).", "rev-vdW-DF2 force constants of an adsorbate by finite differences in our DFT code, 5 runs (167 atoms): 1,518 to 3,346 s each on 16 vCPUs (AMD EPYC, Intel Xeon).", "rev-vdW-DF2 relaxation with a molecule's height held in our DFT code, with the learned potential PET-MAD choosing the steps, 2 runs (167 atoms): 1,327 to 1,351 s each on 16 vCPUs (AMD EPYC, Intel Xeon)."]}